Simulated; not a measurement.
{"formula": "Ni2Pd3Pt", "space_group": "C2/m", "property": "magnetocrystalline anisotropy and orbital moments", "method": {"name": "r²SCAN with spin–orbit coupling, in the projected form, by second variation, summed by tetrahedra, without the spins' canting", "program": "dft", "known_error": "On 20 ferromagnetic metals in our tests, given their measured structures and orders, it had the measured easy direction for 16 and the anisotropy constant within a factor of two for 10, but another order can reverse its sign. r²SCAN has no unique form for spins that can tilt. On 60 random magnets with small cells, in the DFT code but with smearing, older PAW data and coarser k-meshes, the spin–orbit part in its multicollinear form, which we trust less, differed from the projected form's by a median of 21%, and had the other sign for 6."}, "notes": ["The anisotropy field is 2K/M, the magnetic hardness is √(K/μ₀M²), and the bound on the energy product is for a coercivity as large as that field.", "With so heavy an element, second variation can be a third off a self-consistent result.", "The anisotropy is for 0 K, and includes the dipolar energy. We haven't tested the orbital moments against measurements.", "An element's sites are numbered as they come in the structure.", "The remaining notes are on the crystal's structure and ground state.", "r²SCAN can give a metal moments that are too large, or that the real one lacks, and can choose the wrong order."], "structure": {"cell": {"a": 11.472, "b": 3.824, "c": 8.417, "beta": 116.41}, "sites": [["Ni", "4i", 0.0417, 0, 0.3831], ["Ni", "4i", 0.2854, 0, 0.6208], ["Pd", "4i", 0.126, 0, 0.138], ["Pd", "4i", 0.2069, 0, 0.8678], ["Pd", "4i", 0.4639, 0, 0.1391], ["Pt", "4i", 0.3735, 0, 0.3928]], "relaxed_in": "r²SCAN", "starting_structure": "a calculated one from the Alexandria database"}, "values": {"anisotropy_constant_MJ_per_m3": 1.25, "anisotropy_energy_meV_per_magnetic_atom": 0.32, "easy_axis": "[−0.30 0 1]", "hard_axis": "[1 0 0.99]", "direction_is_clear_of_the_k_point_error": true, "anisotropy_field_T": 7.3, "magnetic_hardness_parameter": 2.92, "bound_on_the_energy_product_kJ_per_m3": 37, "spin_magnetisation_T": 0.43, "orbital_moments_μB": {"spins along [−0.30 0 1]": {"Ni1": 0.022, "Ni2": 0.055, "Pd1": 0.017, "Pd2": 0.015, "Pd3": 0.034, "Pt": 0.113}, "spins along b": {"Ni1": 0.051, "Ni2": 0.044, "Pd1": 0.021, "Pd2": 0.017, "Pd3": 0.02, "Pt": 0.111}}}, "ground_state": {"method": "r²SCAN", "program": "dft", "energy_above_hull_meV_per_atom": 19, "magnetic_order": "ferromagnetic"}, "notes_on_the_results": {"notes": ["Spin–orbit coupling is added to the collinear state by second variation. In r²SCAN the spin moments within atomic spheres are Ni1 1.01, Ni2 1.13, Pd1 0.24, Pd2 0.23, Pd3 0.25, Pt 0.38 μB. The magnetic atoms are taken to be those of Ni1 and Ni2.", "The easiest direction is [−0.30 0 1]. Spins along b cost 0.323 meV per magnetic atom more, and along [1 0 0.99], the hardest, 1.134. The barrier between the first two is K = 1.25 MJ/m³, to within about 0.11 from the k-points and how they are summed.", "In meV per magnetic atom, the energy along b less that along [−0.30 0 1] is made of +0.268 from spin–orbit coupling in second variation with smearing, +0.057 from removing the smearing and −0.002 from the dipolar fields between the atoms (without a sample's shape). Half the change in each element's spin–orbit energy is Ni −0.223, Pd −0.155, Pt +0.597. That splits what two elements cause together equally between them, and would add up to the first part if second order were exact.", "Orbital moments are means over a site's atoms, projected on orthogonalised (Löwdin) atomic orbitals, in second variation, and positive where parallel to the atom's spin.", "The dipolar part is summed over the spin density of the run without spin–orbit coupling. It leaves out each atom's field on itself, taking an atom to be all the points that lie nearest to it.", "In its projected form, r²SCAN sees the spin density only along the direction that is being tested, so a tilt of the spins away from that direction has no exchange field. Symmetry lets the spins cant when they lie along some of these directions. The projected form leaves out the energy of that canting, which can exceed the whole anisotropy, and reverse its sign.", "The finest k-mesh has 7,776 points. The directions' energies are summed on it by tetrahedra, which have no smearing but converge more slowly with the k-mesh. The density, the spin and orbital moments and the elements' shares have a Gaussian smearing of 0.1 eV. The PAW data and the cutoff, of 627 eV, are the defaults of the DFT code."]}, "run_times": {"this_property": ["r²SCAN single point (12 atoms, 288 k-points, spin-polarised): 50 s on 8 vCPUs (Intel Xeon).", "NumPy and SciPy, dipolar sum over the spin density: 4 s on 8 vCPUs (Intel Xeon).", "r²SCAN single point with force-theorem magnetic anisotropy, continued from the converged state, 2 runs (12 atoms, 288 k-points, spin-polarised): 6.4 min (2,304-point k-mesh for the non-self-consistent bands) and 16 min (7,776-point k-mesh for the non-self-consistent bands) on 8 vCPUs (Intel Xeon).", "Together these used 3.1 vCPU-hours."]}}